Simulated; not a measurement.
{"formula": "Ag2TeSe2S", "space_group": "Cc", "property": "spin–orbit splittings at the band edges", "method": {"name": "r²SCAN with spin–orbit coupling", "program": "dft", "known_error": "In our tests on 11 semiconductors with no atom heavier than tellurium, r²SCAN's split-off energies were typically 5% under the measured ones (in Carrier and Wei, arXiv:cond-mat/0403409), while its gaps are usually too narrow, and its spin splittings have had only one test against measurement (Sakano et al., arXiv:1205.3005)."}, "notes": ["The bands, and so the gap, were made self-consistent with spin–orbit coupling, with no atom moved.", "Coordinates of k are in the reciprocal axes of the conventional cell.", "The remaining notes are on the crystal's structure and ground state.", "r²SCAN+rVV10 puts Cu's and Ag's filled d levels too high, so such a compound's gap is typically 0.6 to 1.1 eV too narrow, and can close."], "caution": "The crystal's structure or ground state is in some doubt; see the notes after the results.", "structure": {"cell": {"a": 6.878, "b": 11.941, "c": 7.111, "beta": 109.35}, "sites": [["Ag", "4a", -0.0087, 0.0714, -0.014], ["Ag", "4a", 0, 0.2633, 0.5], ["Te", "4a", -0.0012, 0.4154, 1.0071], ["Se", "4a", 0.2067, 0.244, 0.1808], ["Se", "4a", 0.2404, 0.102, 0.7061], ["S", "4a", 0.2353, 0.4462, 0.7063]], "relaxed_in": "r²SCAN+rVV10", "starting_structure": "a calculated one from the Open Quantum Materials Database"}, "values": {"r²SCAN_gap_without_the_coupling_eV": 0.56, "r²SCAN_gap_with_the_coupling_eV": 0.47, "valence_top_at": "near k = (0, 0.85, 0)", "conduction_bottom_at": "near k = (0.21, 1, −0.19)", "valence_spin_splitting_meV": 29, "conduction_spin_splitting_meV": 54}, "ground_state": {"method": "r²SCAN+rVV10", "program": "dft", "energy_above_hull_meV_per_atom": 15, "magnetic_order": "none"}, "notes_on_the_results": {"notes": ["Without the coupling, neither edge is a threefold level that lies clear of the other bands, so no split-off energy is given.", "Spins at the valence edge: the band's two branches lie 29 meV apart. The edge lies 0.077 Å⁻¹ from the zone-boundary point k = (0, 1, 0), where time reversal makes them meet, and 51 meV higher than the band there. That is more than the splitting, so the edge has been moved by something else, and no linear coefficient describes it. Close to that point the band's branches part by 2αk, with α of 0.64 eV Å along [0 1 0], 0.07 roughly along [2 0 −1], and next to nothing at right angles to both, which doesn't count as the edge's.", "Spins at the conduction edge: the band's two branches lie 54 meV apart, with their spins along [0 1 0]. The edge is a valley away from the k-points at which time reversal makes them meet, so it has no linear coefficient. Of such points the band comes nearest to the edge at the zone-boundary point k = (0, 1, 0), 60 meV higher, near which its branches part by 2αk, with α of 1.39 eV Å along [0 1 0], 0.27 along [1 0 0], and next to nothing at right angles to both.", "The remaining notes are on the crystal's structure and ground state.", "The crystal's relaxation moved far from the starting structure.", "Another structure of this formula, one from OQMD in space group Cc too but with its atoms arranged differently, lies 12 meV per atom below the crystal."]}, "run_times": {"this_property": ["r²SCAN single point, 2 runs (12 atoms): 17 s (36 k-points) and 43 s (160 k-points) on 4 vCPUs (AMD EPYC).", "r²SCAN single point with band energies, 3 runs (12 atoms, 100 k-points): from 15 s (bands at 53 k-points) to 29 s (bands at 150 k-points) on 16 vCPUs (AMD EPYC), summing to 62 s.", "r²SCAN single point with band energies (12 atoms, 100 k-points, bands at 27 k-points): 51 s on 4 vCPUs (AMD EPYC).", "r²SCAN+SOC single point with band energies (12 atoms, 4×4×4 k-mesh, with a search for the band edges over many further k-points): 63 s on 16 vCPUs (AMD EPYC).", "Together these used 41 vCPU-minutes."]}}